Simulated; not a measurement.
{"formula": "CePu4Co3", "space_group": "P4/mbm", "property": "optical response and colour of a metal", "method": {"name": "r²SCAN", "program": "dft", "known_error": "In our tests on 21 metals, its reflectance near 633 nm missed the measured one by 4 percentage points in the median, but by 19 to 28 in copper, TiN and AuAl₂, and in an earlier test by 38 in VN."}, "notes": ["The spectrum is that of independent particles, without local fields or spin–orbit coupling. The free electrons' damping isn't calculated, but taken as 0.1 eV. The transitions between bands are smeared by 0.1 eV, and their lifetimes, which would smooth peaks and dips, are left out.", "A reflectance is a flat surface's at normal incidence, and the colour is that of its mirror reflection in daylight. They and ε are means over polarisations. The film is free-standing and has that mean ε, and the sunlight is AM1.5G. The sphere is far smaller than the wavelength, and a value for a range is a mean over photon energy.", "These are the figures of the magnetic order that is given, and can change much with that order. The plasma energy and colour can be far off if the moments are false. Correlation, which makes the electrons of a narrow f band heavier, is left out, so the real plasma energies are probably lower. r²SCAN misplaces the f levels of Ce and Pu, so the transitions from or to them are unreliable.", "The lowest plasmon is taken as the first energy at which ε₁ rises through zero with an ε₂ under 2, or under 5 if that zero is sharp. The strongest peak of energy loss can lie far higher. Over 8 eV ε₁ often grazes zero, so the plasmon can be many eV wide, and another zero could have counted. Its energy hasn't been tested against measurement.", "The remaining notes are on the crystal's structure and ground state.", "r²SCAN leaves the 4f electron of trivalent Ce at the Fermi level, which can make an insulator a metal. A partly filled 4f shell has several states in r²SCAN, and a calculation can end in one that is up to 0.1 eV per atom above the lowest. r²SCAN puts the magnetic metals Cr, Fe and Co too low in energy beside many of their compounds, so one that has been made can seem unstable, most of all where that element is among its competing phases.", "A partly filled 5f shell has several states in r²SCAN, and a calculation can end in one that is up to 0.1 eV per atom above the lowest, with another gap and another ranking of the magnetic orders. In our tests, r²SCAN's volumes for metals with moments on plutonium ran from 6% too small to 10% too large. An order of the 5f electrons can distort a crystal far more here than it really does: in our tests it strained a cubic one by 3.5%.", "The ground state's moments on plutonium are the spins alone, without the orbital moments that spin–orbit coupling brings. The real moments on plutonium, and their order, may be quite different, and in many such metals they vanish.", "DFT can miss strong correlation in the 5f bands of plutonium, so the real states at the Fermi level may be quite different.", "r²SCAN can give a metal moments that are too large, or that the real one lacks, and can choose the wrong order."], "caution": "The crystal's structure or ground state is in some doubt; see the notes after the results.", "values": {"unscreened_plasma_energy_of_free_electrons_eV": 1.47, "least_unscreened_plasma_energy_over_polarisations_eV": 1.42, "polarisation_of_plasmon_and_onset": "along c", "lowest_plasmon_eV": 12.41, "interband_onset_eV": null, "reflectance_percent": {"450 nm": 60, "550 nm": 60, "633 nm": 62, "650 nm": 62}, "permittivity_at_633_nm": {"ε1": -1.8, "ε2": 32}, "interband_ε2": {"0.5 eV": 96, "0.75 eV": 70, "1 eV": 56, "1.25 eV": 47, "1.5 eV": 42, "2 eV": 31, "3 eV": 20, "5 eV": 8.4}, "plasmonic_quality_−ε1/ε2_at_633_nm": 0.06, "colour_CIELAB": {"L*": 82, "a*": 1, "b*": 0, "C*": 1}, "sunlight_absorbed_by_an_opaque_piece_percent": 37, "daylight_through_a_10_nm_film_percent": 15, "width_of_hyperbolic_range_eV": 0.0, "absorption_of_a_small_sphere_in_water_um2_per_um3": {"400 to 700 nm": 10, "700 to 1350 nm": 3.2}, "mean_interband_ε2_from_800_to_2500_nm": 60}, "structure": {"cell": {"a": 10.481, "c": 5.897}, "sites": [["Ce", "4f", 0, 0.5, 0.2461], ["Pu", "8i", 0.0666, 0.2212, 0], ["Pu", "8j", 0.1058, 0.7992, 0.5], ["Co", "4e", 0, 0, 0.2559], ["Co", "4g", 0.178, 0.678, 0], ["Co", "4h", 0.3706, 0.8706, 0.5]], "relaxed_in": "r²SCAN", "starting_structure": "a measured one from the Crystallography Open Database"}, "ground_state": {"method": "r²SCAN", "program": "dft", "energy_above_hull_meV_per_atom": 92, "magnetic_order": "ferrimagnetic", "kind_of_order_is_decided_in_this_method": false}, "notes_on_the_results": {"notes": ["The free electrons' plasma energy is 1.47 eV (1.4 across c and 1.6 along c). The plasmon is given for light polarised along c, where the crystal conducts best. With the transitions between bands, the lowest plasmon lies at 12.41 eV, where that polarisation's ε₁ rises through zero and ε₂, with the free electrons' part, is 1.1.", "For light polarised along c, the ε₂ of the transitions between bands is already over 1 at 0.3 eV, the lowest energy that is looked at, so no onset is given. A clear window, in which it stays under 1 just above the plasmon, is looked for only where the plasmon lies under 5 eV.", "At 633 nm, by axis, ε is −3.4 + 33i across c and 1.6 + 29i along c. Depending on the polarisation, it reflects 63% across c and 59% along c, a contrast of 5 points by the unrounded values.", "The absorption of a small sphere of it in water has no strong, clear peak between 0.5 and 5 eV, but rises to 60 μm² per μm³ by 5 eV. The sphere's plasmon needs ε₁ near −3.5 and a small ε₂.", "From 1.57 eV to 2.39 eV, ε₁ is negative for one polarisation and positive for another. But to count as hyperbolic it has to be larger in size than ε₂ in both, and no such range is 0.05 eV wide. Within that stretch it comes nearest at 1.88 eV, where ε is −3.1 + 35i across c and 2.1 + 29i along c.", "The remaining notes are on the crystal's structure and ground state.", "The crystal's relaxation began in space group I4/mcm with 16 atoms in the primitive cell, and didn't keep that symmetry.", "The magnetic order is undecided, since the lowest states are too close to rank with confidence.", "Against the structure on which the magnetic orders were first compared, the lowest one's relaxation strains the crystal by up to 2.0% and shifts atoms by up to 0.40 Å."]}, "run_times": {"this_property": ["r²SCAN single point with independent-particle optics (32 atoms, 128 k-points, 485 empty bands, k·p interpolation between the k-points, spin-polarised): 2.1 h on 32 vCPUs (AMD EPYC)."]}}